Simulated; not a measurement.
{"material": "amorphous Hf₅₄Al₄₆ oxynitride with 44% N", "family": "amorphous high-κ oxides", "design": {"base": "Hf", "second": "Al", "second_percent": 46, "third": null, "third_percent": 0, "fourth": null, "fourth_percent": 0, "nitrogen": 44}, "nominal_atomic_percent": {"Al": 18.77, "Hf": 22.03, "N": 26.05, "O": 33.15}, "method": "One cell of this glass, which learned potentials quenched from the melt and DFT then relaxed. One cell's values scatter about the glass's. Springs kept the hot anions from pairing. So fast a quench leaves more disorder than a real glass has, and the composition may really crystallise or unmix. VASP then calculated the cells in r²SCAN+rVV10 at one k-point, without spin. A cell counts as relaxed if no force is over 0.15 eV/Å. A learned potential proposes how the ions follow a strain or a field, and directions in which it slides are pinned. That can leave one cell's modulus a fifth too high. The moduli are Voigt's averages, an upper bound. Neighbours are counted within 1.32 times the cation's usual distance to its three nearest anions, and their means are over the cations. The mean bond length averages each kind of bond's median. The formation energy is from the elements' crystals and molecules, whose runs had their own cutoff and k-meshes, with no correction. The electrons' responses are plain r²SCAN's. The spectrum is of independent electrons on a finer mesh, with the empty bands raised by HSE06's shift. Tauc's line is fitted where α is 30,000 to 200,000 per cm, and no gap is given where it ends well below the cells' lowest transitions. The index is at 633 nm, from ε∞ in a finite field, with that spectrum's dispersion.", "check_against_measurements": {"summary": "Against measurements on dense films and bulk glasses of oxides and oxynitrides, this method's mean error, and its root-mean-square error in a change, were: density 1% low and 5% (45 cases); Young's modulus 18% low and 21% (29 cases); index 1% high and 3% (34 cases); dielectric constant κ 3% low and 37% (76 cases); Tauc gap 13% low and 23% (31 cases, and 1 with no value). Over amorphous materials of all sorts, they were 1% high and 2% for 50 bond lengths, and 1% high and 13% for 53 coordination numbers. No formation energy or thermal conductivity was compared.", "properties": {"density": {"bar": "met", "least_change_taken_as_resolved": "12%"}, "Young's modulus": {"bar": "missed, with an error in a change of 21% (23% among films), against a bar of 11% and 64% for predicting no change", "least_change_taken_as_resolved": "26%"}, "refractive index": {"bar": "missed, with an error in a change of 4.1% among films, against a bar of 3.5% and 19% for predicting no change", "least_change_taken_as_resolved": "7%"}, "dielectric constant κ": {"bar": "missed, with an error in a change of 37% (45% among films), against a bar of 15% and 90% for predicting no change", "least_change_taken_as_resolved": "57%"}, "Tauc gap": {"bar": "missed, with an error in a change of 23%, against a bar of 9% and 39% for predicting no change", "least_change_taken_as_resolved": "26%"}, "mean bond length": {"bar": "missed, with an error in a change of 2.7% among films, against a bar of 2% and 22% for predicting no change", "least_change_taken_as_resolved": "4%"}, "mean coordination number": {"bar": "missed, with an error in a change of 13% (15% among films), against a bar of 10% and 69% for predicting no change", "least_change_taken_as_resolved": "17%"}}}, "atoms_in_the_cell": {"Al": 19, "Hf": 23, "N": 27, "O": 34}, "density_g_per_cm3": 7.478, "youngs_modulus_gpa": 169.239, "mean_coordination": 5.214, "mean_bond_length_angstrom": 2.03, "formation_energy_ev_per_atom": -2.604, "static_dielectric_constant": 18.049, "refractive_index": 2.219, "tauc_gap_ev": 3.964, "bulk_modulus_gpa": 144.941, "shear_modulus_gpa": 64.823, "electronic_dielectric_constant": 4.705, "hse06_gap_between_levels_at_gamma_ev": 3.941, "failures": [], "structure_from_the_learned_potential": {"cubic_cell_side_angstrom": 10.735, "positions_angstrom": {"Al": [[3.777, 8.727, 0.109], [1.492, 5.414, 2.007], [8.996, 3.112, 7.039], [2.409, 6.777, 5.357], [8.281, 5.896, 7.616], [2.192, 1.941, 4.066], [3.829, 5.35, 0.022], [1.354, 8.34, 2.71], [3.812, 3.926, 5.078], [5.445, 5.3, 7.475], [8.912, 9.033, 6.99], [9.721, 10.619, 1.698], [6.881, 3.801, 5.262], [6.183, 6.837, 9.828], [2.652, 3.243, 1.469], [1.11, 2.504, 6.774], [8.746, 8.382, 9.573], [3.27, 3.451, 8.69], [2.86, 6.476, 8.58]], "Hf": [[9.884, 0.88, 9.513], [9.447, 8.948, 4.206], [6.576, 10.406, 4.918], [1.954, 0.238, 1.61], [9.526, 1.927, 4.474], [5.128, 1.816, 2.943], [7.048, 6.953, 4.839], [4.685, 1.575, 10.354], [1.101, 7.684, 10.478], [4.113, 9.269, 3.119], [9.996, 3.417, 1.693], [0.297, 4.304, 9.508], [6.845, 9.714, 1.078], [0.56, 7.623, 7.43], [10.025, 5.194, 4.739], [6.479, 4.702, 1.908], [4.165, 1.166, 6.54], [6.95, 0.502, 8.502], [1.584, 9.985, 5.104], [8.635, 7.023, 1.653], [7.803, 3.711, 9.806], [2.109, 10.661, 8.543], [4.648, 8.532, 6.969]], "N": [[2.521, 9.019, 1.491], [0.935, 6.218, 9.008], [3.013, 0.243, 3.622], [10.401, 3.327, 5.953], [8.324, 4.877, 1.027], [8.605, 10.017, 8.554], [9.155, 7.449, 7.956], [6.868, 5.471, 8.697], [10.579, 9.125, 6.009], [7.969, 5.302, 5.817], [2.975, 10.253, 6.688], [7.356, 7.902, 0.022], [5.852, 10.506, 6.971], [0.966, 4.241, 0.68], [9.215, 6.942, 3.739], [4.0, 5.082, 8.559], [0.268, 9.824, 2.958], [2.401, 8.232, 4.199], [2.792, 7.486, 7.047], [0.996, 9.013, 8.967], [3.798, 1.704, 8.482], [9.603, 2.818, 10.426], [3.123, 7.053, 10.352], [5.927, 10.621, 2.841], [2.737, 2.586, 5.815], [7.784, 8.692, 5.544], [0.596, 1.201, 8.111]], "O": [[5.055, 8.685, 1.31], [9.846, 7.876, 0.176], [5.341, 4.003, 6.185], [5.897, 2.763, 1.246], [5.968, 10.715, 10.21], [5.534, 5.622, 0.345], [5.213, 8.758, 4.8], [8.522, 0.184, 4.564], [8.46, 9.149, 2.298], [0.704, 6.262, 5.771], [5.454, 1.468, 4.942], [9.562, 1.529, 2.432], [3.385, 5.526, 4.788], [5.647, 6.779, 6.434], [3.548, 3.073, 3.451], [0.705, 1.167, 4.877], [8.442, 1.968, 8.276], [1.588, 3.591, 8.212], [8.984, 3.699, 3.587], [3.201, 5.016, 1.73], [6.162, 3.681, 3.658], [3.595, 1.567, 1.368], [9.202, 4.439, 8.294], [3.481, 3.479, 10.519], [5.157, 8.025, 8.867], [6.749, 6.511, 2.837], [0.546, 4.682, 3.258], [7.876, 2.47, 5.801], [6.307, 2.427, 9.384], [8.502, 0.052, 0.37], [1.394, 2.23, 2.399], [0.325, 0.277, 0.414], [3.329, 10.456, 10.258], [0.784, 6.963, 1.809]]}}, "structure_relaxed_by_dft": {"cubic_cell_side_angstrom": 10.715, "positions_angstrom": {"Al": [[3.768, 8.706, 0.118], [1.505, 5.412, 2.016], [8.965, 3.121, 7.033], [2.407, 6.765, 5.353], [8.259, 5.884, 7.603], [2.18, 1.935, 4.036], [3.819, 5.335, 10.711], [1.345, 8.322, 2.712], [3.811, 3.907, 5.047], [5.427, 5.285, 7.468], [8.881, 9.027, 6.965], [9.716, 10.584, 1.698], [6.847, 3.768, 5.268], [6.161, 6.822, 9.814], [2.67, 3.252, 1.483], [1.116, 2.51, 6.763], [8.716, 8.367, 9.552], [3.265, 3.449, 8.678], [2.848, 6.474, 8.556]], "Hf": [[9.855, 0.881, 9.5], [9.421, 8.92, 4.194], [6.56, 10.386, 4.895], [1.984, 0.232, 1.565], [9.506, 1.91, 4.465], [5.116, 1.807, 2.929], [7.038, 6.913, 4.825], [4.692, 1.582, 10.345], [1.103, 7.671, 10.482], [4.105, 9.224, 3.107], [10.025, 3.369, 1.693], [0.295, 4.31, 9.483], [6.84, 9.689, 1.069], [0.538, 7.619, 7.419], [10.018, 5.164, 4.73], [6.446, 4.707, 1.908], [4.174, 1.177, 6.538], [6.939, 0.514, 8.481], [1.58, 9.975, 5.096], [8.629, 6.987, 1.644], [7.775, 3.737, 9.813], [2.109, 10.648, 8.542], [4.65, 8.511, 6.943]], "N": [[2.503, 8.971, 1.484], [0.936, 6.219, 8.995], [3.025, 0.246, 3.589], [10.379, 3.319, 5.948], [8.295, 4.882, 1.001], [8.583, 10.002, 8.531], [9.134, 7.44, 7.933], [6.851, 5.46, 8.686], [10.564, 9.13, 5.998], [7.951, 5.259, 5.821], [2.972, 10.246, 6.683], [7.338, 7.881, 0.025], [5.838, 10.499, 6.948], [0.978, 4.254, 0.677], [9.165, 6.904, 3.746], [3.994, 5.084, 8.57], [0.263, 9.795, 2.957], [2.393, 8.219, 4.199], [2.789, 7.484, 7.031], [0.996, 9.005, 8.96], [3.789, 1.704, 8.474], [9.591, 2.826, 10.417], [3.133, 7.045, 10.318], [5.916, 10.595, 2.831], [2.729, 2.568, 5.785], [7.76, 8.659, 5.528], [0.608, 1.21, 8.101]], "O": [[5.048, 8.666, 1.31], [9.822, 7.848, 0.157], [5.312, 3.967, 6.199], [5.882, 2.773, 1.238], [5.962, 10.696, 10.19], [5.528, 5.599, 0.333], [5.205, 8.739, 4.796], [8.5, 0.171, 4.548], [8.441, 9.12, 2.297], [0.697, 6.26, 5.77], [5.443, 1.478, 4.919], [9.54, 1.5, 2.429], [3.387, 5.512, 4.78], [5.638, 6.747, 6.418], [3.523, 3.07, 3.417], [0.706, 1.163, 4.85], [8.438, 1.971, 8.271], [1.595, 3.61, 8.183], [8.996, 3.683, 3.561], [3.212, 5.03, 1.726], [6.127, 3.699, 3.666], [3.595, 1.58, 1.363], [9.186, 4.447, 8.295], [3.465, 3.471, 10.5], [5.161, 8.027, 8.837], [6.72, 6.515, 2.815], [0.591, 4.66, 3.28], [7.859, 2.444, 5.792], [6.3, 2.437, 9.368], [8.508, 0.033, 0.356], [1.379, 2.218, 2.362], [0.336, 0.285, 0.409], [3.298, 10.462, 10.293], [0.739, 6.946, 1.831]]}}, "run_times": ["melt and quench on the learned potential PET-MAD-S 1.6 (with VASP's single points, to correct its pressure), 6 runs (98 to 103 atoms): 5,519 to 7,596 s each on 4 vCPUs (AMD EPYC).", "r²SCAN+rVV10 relaxation in VASP, 6 runs (98 to 103 atoms): 243 to 568 s each on 16 vCPUs (AMD EPYC, Intel Xeon).", "r²SCAN response to a field in VASP, 4 runs (98 to 103 atoms): 1,656 to 1,847 s each on 16 vCPUs (AMD EPYC).", "r²SCAN+rVV10 force constants in VASP, 4 runs (98 to 103 atoms): 664 to 1,058 s each on 16 vCPUs (AMD EPYC).", "r²SCAN+rVV10 elastic constants in VASP, 6 runs (98 to 103 atoms): 744 to 1,427 s each on 16 vCPUs (AMD EPYC, Intel Xeon).", "HSE06 levels in VASP, 4 runs (98 to 103 atoms): 150 to 257 s each on 16 vCPUs (AMD EPYC, Intel Xeon).", "r²SCAN optical spectrum in VASP, 4 runs (98 to 103 atoms): 389 to 774 s each on 16 vCPUs (AMD EPYC, Intel Xeon)."]}